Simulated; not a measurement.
{"formula": "La2Zn3Si", "space_group": "Fmmm", "property": "Bader charges", "method": {"name": "r²SCAN, with Bader's analysis of the density", "program": "our DFT code", "known_error": "In our tests on over 100 crystals, our DFT code's and VASP's mean charges of an element differed by 0.01 e in the median, and by about 0.3 e at most, in perchlorates, where our DFT code's match a calculation with all the electrons."}, "notes": ["Sites are numbered by element in the order of the structure's list, and are given only where an element's atoms differ by 0.05 e or more.", "A Bader charge is not an oxidation state: in a salt it's usually smaller, and in an alloy it also counts how the atoms share the space.", "Our own script averages the atoms' charges, and gives any maximum of the density on a bond between two like atoms of a non-metal or metalloid to those atoms.", "Electrons between the atoms, as in an electride, count as an atom's unless the density has a maximum there."], "caution": "The crystal's structure or ground state is in some doubt; see the notes after the results.", "structure": {"cell": {"a": 8.11, "b": 8.834, "c": 15.235}, "sites": [["La", "8f", 0.25, 0.25, 0.25], ["La", "8g", 0.2436, 0, 0], ["Zn", "8i", 0, 0, 0.1689], ["Zn", "16m", 0, 0.2452, 0.4163], ["Si", "8i", 0, 0, 0.3338]], "relaxed_in": "r²SCAN", "starting_structure": "a calculated one from the Alexandria database"}, "values": {"mean_charges_e": {"La": 1.42, "Zn": -0.55, "Si": -1.2}, "charges_of_unlike_sites_e": {"Zn1": -0.47, "Zn2": -0.59}, "mean_basin_volumes_Å3": {"La": 23.7, "Zn": 20.9, "Si": 26.4}}, "ground_state": {"method": "r²SCAN", "program": "our DFT code", "energy_above_hull_meV_per_atom": 26, "magnetic_order": "ferromagnetic"}, "notes_on_the_results": {"notes": ["The remaining notes are on the crystal's structure and ground state.", "DFT often gives a metal weak moments that the real one lacks, so this one's may not be real."]}, "run_times": {"this_property": ["Our DFT code, r²SCAN single point with Bader charges (12 atoms, 360 k-points, spin-polarised): 47 s on 16 vCPUs (AMD EPYC)."]}}